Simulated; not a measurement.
{"formula": "HfGeTe", "space_group": "P4/nmm", "property": "vacancy", "of": {"defect": "Te vacancy", "charge": 0}, "method": {"name": "r²SCAN+rVV10 supercell, relaxed in a fixed cell", "program": "dft", "known_error": "In 25 pure metals the vacancy's energy was 0.3 eV from the measured one on average and up to 1.1 eV off; no alloy or metallic compound was checked, and of magnetic compounds only two oxides, whose O vacancies were 0.3 and 0.9 eV too high."}, "notes": ["It is in a supercell of 48 atoms that repeats every 10.5 Å.", "Its cell was run without spin, so no moment was looked for.", "In the compound the chemical potential of Te is at most its element's, and wherever it is lower, the vacancy costs less by as much.", "The values leave out spin–orbit coupling."], "values": {"formation_energy_with_its_atom_put_in_its_element_eV": 3.63, "the_same_with_no_atom_moved_eV": 3.73, "element_as": "trigonal Te (space group P3_121)", "change_of_net_moment_muB": null}, "structure": {"origin_choice": 2, "cell": {"a": 3.721, "c": 9.908}, "sites": [["Hf", "2c", 0.25, 0.25, 0.214], ["Ge", "2a", 0.75, 0.25, 0], ["Te", "2c", 0.25, 0.25, 0.6526]], "relaxed_in": "r²SCAN+rVV10", "starting_structure": "a calculated one from the Materials Project"}, "ground_state": {"method": "r²SCAN+rVV10", "program": "dft", "energy_above_hull_meV_per_atom": 0, "magnetic_order": "none"}, "notes_on_the_results": {"notes": ["Relaxing moves the nearest atoms: 4 Hf by 0.02 Å outwards.", "A learned potential (PET-OMat) gave DFT its first guess, and found no other low minimum by pushing the atoms around this vacancy."]}, "run_times": {"this_property": ["The learned potential PET-OMat, relaxations of a supercell with a vacancy (47 atoms, 1 defect position): 20 s on 16 vCPUs (Intel Xeon).", "r²SCAN+rVV10 relaxation in a fixed cell, 2 runs (16 k-points): 34 s (48 atoms, 4 steps) and 62 s (47 atoms, 5 steps) on 16 vCPUs (Intel Xeon).", "r²SCAN+rVV10 single point, 2 runs (6 atoms): 10 s (128 k-points) and 31 s (1,176 k-points) on 4 vCPUs (Intel Xeon).", "r²SCAN+rVV10 single point, 2 runs (47 atoms): 39 s (16 k-points) and 2.0 min (147 k-points) on 16 vCPUs (Intel Xeon).", "Together these used 76 vCPU-minutes.", "Its runs, timed or not, include those on the perfect crystal, but not any shared ones behind its element's energy."]}}